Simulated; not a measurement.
{"formula": "CoCN2", "space_group": "P6_3/mmc", "property": "band gap and magnetic moments under pressure", "method": {"name": "r²SCAN, from cells of slightly less and more volume with the shape and atoms relaxed, at 0 K", "program": "dft", "known_error": "In our tests of r²SCAN on nine mostly stiff crystals without moments, the gap's dE/d ln V was on average 1.0 eV from the measured one and its dE/dP 7 meV per GPa, though a soft crystal's error per GPa can be many times that, and those tests say nothing of a magnet's slopes."}, "notes": ["The remaining notes are on the crystal's structure and ground state.", "r²SCAN can choose the wrong magnetic order, or give one to a crystal that really has none.", "r²SCAN puts the magnetic metals Cr, Fe and Co too low in energy beside many of their compounds, so this crystal's energy above the hull may be too high."], "caution": "The crystal's structure or ground state is in some doubt; see the notes after the results.", "structure": {"cell": {"a": 3.171, "c": 9.345}, "sites": [["Co", "2a", 0, 0, 0], ["C", "2c", "1/3", "2/3", 0.25], ["N", "4f", "1/3", "2/3", 0.1187]], "relaxed_in": "r²SCAN", "starting_structure": "a calculated one from the Materials Project"}, "values": {"gap_slope_with_pressure_meV_per_GPa": -29.2, "gap_slope_with_log_volume_eV": 3.17, "least_direct_gap_slope_with_log_volume_eV": 3.28, "log_moment_slope_with_log_volume": 0.2, "hydrostatic_bulk_modulus_GPa": 109}, "ground_state": {"method": "r²SCAN", "program": "dft", "energy_above_hull_meV_per_atom": 109, "band_gap_eV": 0.93, "magnetic_order": "antiferromagnetic"}, "notes_on_the_results": {"notes": ["With 2% less and more volume (steps of 0.02 in ln V), and the shape and atoms relaxed, in the same magnetic order, the pressure changes by +2.26 and −2.09 GPa, which is a bulk modulus of 109 GPa. Each 1% of volume changes a by 0.48% and c by 0.04%.", "The r²SCAN gap changes by −66 meV when squeezed and by +61 meV when stretched, so dE/d ln V is 3.17 eV and dE/dP is −29.2 meV per GPa.", "The least direct gap changes by −69 meV when squeezed and by +62 meV when stretched, so its dE/d ln V is 3.28 eV and its dE/dP is −30.2 meV per GPa.", "The integral of the spin density's size, which is 0.69 μB per atom, changes by −0.42% when squeezed and by +0.39% when stretched, so d ln m/d ln V is 0.20.", "The remaining notes are on the crystal's structure and ground state.", "Without a U, the gap in r²SCAN of a compound with moments on an open d shell can be several times too narrow."]}, "run_times": {"this_property": ["r²SCAN relaxation in a fixed cell, 5 runs (8 atoms, 576 k-points, spin-polarised): from 10 s (1 step) to 16 s (4 steps) on 16 vCPUs (AMD EPYC), summing to 58 s.", "r²SCAN single point with band energies, 3 runs (8 atoms, 576 k-points, spin-polarised): from 15 s (bands at 60 k-points) to 15 s (bands at 58 k-points) on 4 vCPUs (AMD EPYC), summing to 45 s.", "Together these used 18 vCPU-minutes."]}}